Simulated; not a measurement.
{"property": "core-level binding energies and their shifts (XPS)", "surface": "hydroxylated hexagonal La₂O₃(0001), with 10.0 OH per nm²", "species": "SiHCl3 (trichlorosilane), after a reaction on the surface. It is split into Cl2HSi (bonded to the surface's O) and Cl (bonded to the surface's La). Within the adsorbate 1 Si–Cl bond opened. Within the slab 5 La–O and 1 O–H bonds opened and 2 La–O and 1 O–H bonds formed.", "structure_from": "r²SCAN+rVV10 in our DFT code relaxed it, after a search with a learned potential. That search was for the whole adsorbate and met this product on the way, so other products may lie lower, and the barrier to it wasn't calculated. In that functional it lies at -2.82 eV from the clean slab and the free adsorbate.", "series": ["Core levels of the products of the adsorption of the chlorosilanes on hydroxylated hexagonal La₂O₃(0001), with 10.0 OH per nm², changing the number of Cl", "Core levels of the products of the adsorption of SiHCl3 on hydroxylated crystalline oxides, changing the oxide"], "slab": "The slab was cut from the bulk crystal, with 2 layers of five planes, of which the lowest is held. Water was split on it, at places that were sought with the learned potential PET-MAD and ranked in r²SCAN+rVV10. Its top layer is an oxyhydroxide, with one OH in twelve buried. Its back is bare and relaxed. Here its cell has 60 O, 36 La, 13 H, Si and 3 Cl in all, on 1.20 nm², which makes 0.83 of the added species per nm². The ending has many forms. This is the lowest that a search found in this cell, and an adsorbate may bring about a lower one. The clean face is metastable, as a rearranged form of a slab of 108 atoms lies about 0.2 eV lower in r²SCAN+rVV10.", "definition": "A binding energy is the energy that takes one electron out of that atom's core shell, with the other electrons relaxed and the nuclei held, as in the main line of an X-ray photoelectron spectrum (XPS). It counts from the clean face's vacuum level, with the substrate's own lines held where they are on the clean face, as spectra are aligned in practice. A measured spectrum counts from the sample's Fermi level, and so lies several eV lower, so it's the distances between the lines here, the substrate's included, that compare with one. A shift is this line less the other, so that a positive one is a higher binding energy. Its initial-state part is the change in the depth of the shell's Kohn–Sham level without a hole, and its final-state part is the rest, which is negative where the hole is better screened. Satellites, multiplets and vibrations are left out.", "method": "Plane-wave PAW DFT in VASP 6.6.1, in r²SCAN, HSE06 and PBEsol, all on that one structure, with a cutoff of 450 eV, real-space projectors, Gaussian smearing of 0.05 eV, the Γ point, and the Coulomb kernel cut off across the vacuum. The PAW files are O, La, H, Si_GW and Cl_GW. Each energy is the difference of two self-consistent total energies, with and without the hole (ΔSCF). The hole is spherical and has no spin, and the rest of the core is frozen. The runs have no spin. The electron leaves the slab. Our own classical correction turns the thin slab, with a hole in every cell, into a thick solid with one hole. It treats the hole as a charge in a layered dielectric (after Komsa and Pasquarello, Phys. Rev. Lett. 110, 095505, 2013), whose permittivity is the slab's own answer to a field in r²SCAN. With a hole the bands' fillings are held, with few or no empty bands, so VASP's warnings of too few bands and of their order are expected. The energy is minimised until a step gains under 3 meV, or for at most 16 steps (twice, if those still gain over 30), in PBEsol from the ground state's orbitals, and then in each other functional from the last one's. That aims at the state which grows out of the ground state, though where the hole pulls an empty level down, electrons can drift into it. Charges are Bader's, from critic2, and count the hole's own. They're only a rough guide to a shift, since a hole makes its atom's basin swell, and the border between two atoms of one element moves easily. So a species' gain of Bader electrons overstates what the hole draws from the slab, most of all where its atom is bonded to the surface. A bond here is a distance within about 0.4 Å of the sum of two covalent radii. For H that is 0.3 Å, so a line's fragment may be named without an H that bridges to the surface.", "scale": "The calculation gives only differences, so each functional is made to match one measured line of each element, which no shift depends on: Si 2p3/2 at 107.1 eV in SiH4 gas (our estimate from the 107.3 eV that Ozaki et al., 2016 give for Si 2p, which we take for the doublet's centre); Cl 2p3/2 at 207.39 eV in HCl gas (as given by Beach, 1985); O 1s at 539.9 eV in H2O gas (as given by Ozaki et al., 2016).", "known_errors": "Our lab check was on OH, water and small molecules on oxides, half of them on TiO₂. r²SCAN missed 14 measured shifts between two lines of one element in one sample by 0.30 eV on average, or 11% of their mean size (HSE06 by 0.31 eV and PBEsol by 0.29 eV), and by 1.1 at most, and had the right sign in 14 of the 14 of 0.2 eV or more. It missed 4 distances between lines of unlike elements by 0.34 eV on average, or 0.16% (HSE06 by 0.26 eV and PBEsol by 0.53 eV), and by 0.5 at most. That met our own marks. It had no case like this one, with such a species on this sort of substrate, so these values' errors may be larger. On the molecules by which we chose the PAW files, r²SCAN's shifts differed on average from those of all-electron PySCF, whose whole core relaxes, by 0.18 eV for Si (7%; 6 molecules; 0.11 eV in the final-state part alone), 0.09 eV for Cl (3%; 7 molecules; 0.03 eV in the final-state part alone) and 0.03 eV for O (2%; 8 molecules; 0.05 eV in the final-state part alone). In tests on a few insulators and semiconductors, a line moved by 0.03 eV on average and 0.16 at most with the holes twice as far apart, at the same coverage (21 holes, in PBEsol); by 0.03 eV on average and 0.10 at most with a thicker slab (9 holes, in PBEsol); by 0.01 eV on average and 0.08 at most with a finer k-mesh (15 holes, in PBEsol); by 0.03 eV on average and 0.13 at most with a cutoff of 600 eV and exact projectors (9 holes, in r²SCAN). Between our thin slabs of one compound, the distance of the substrate's own lines from each other varies by up to about 0.4 eV (0.7 in SrTiO₃). No shift of a surface species from a free molecule was checked against measurements, and such a one also has the error of the face's vacuum level. The lines are for this coverage, and include the field of the species in the other cells. In three PBEsol tests outside metals, a quarter of the coverage moved a line by 0.14 to 0.37 eV, or 14 to 27% of the species' change to the vacuum level. A line also depends on its structure: bonds 0.02 Å shorter moved one molecule's Hf 4f by 0.22 eV.", "not_calculated": "La's line, which charge transfer splits in two.", "substrate": {"about": "Its own lines are of a hole on one atom near the clean slab's middle, which is only 6 Å under its outermost atoms, moved by their initial-state shifts to the mean of that element's atoms there.", "doubt": "The energy of the hole in O was slow to settle, so such a line, and the shifts from it, are less sure.", "binding_energy_eV": {"O 1s": {"r²SCAN": 532.08, "HSE06": 532.0, "PBEsol": 532.34}}, "standard_deviation_of_those_atoms'_levels_in_r²SCAN_eV": {"O": 0.11}, "electronic_permittivity_in_the_slab's_middle_in_r²SCAN": 4.2, "change_of_the_vacuum_level_from_the_clean_face's_in_r²SCAN_eV": 1.01}, "lines": [{"line": "Si 2p3/2", "atom": "Si1", "which_is": "Si in Cl2HSi, bonded to H and 2 Cl, and to O of the surface", "atoms_like_it_with_itself": 1, "bond_lengths_ang": {"H": [1.48], "Cl": [2.06, 2.07], "surface O": [1.58]}, "height_over_the_clean_face's_outermost_heavy_atom_ang": 1.6, "doubt": "Its energy was slow to settle, as La₂O₃'s is without a hole too, and so is a little less sure.", "binding_energy_eV": {"r²SCAN": 106.4, "HSE06": 106.48, "PBEsol": 106.22}, "shifts": [{"from": "free SiHCl3's Si bonded to H and 3 Cl", "eV": {"r²SCAN": -3.15, "HSE06": -3.13, "PBEsol": -3.16}, "initial-state_part_in_r²SCAN_eV": -2.11, "final-state_part_in_r²SCAN_eV": -1.04}], "in_r²SCAN": {"bader_charge_without_and_with_the_hole_e": [2.92, 2.5], "species'_gain_of_bader_electrons_with_the_hole": 0.33, "correction_for_the_hole's_images_already_included_eV": 3.35}}, {"line": "Cl 2p3/2", "atom": "Cl2", "which_is": "Cl, bonded to 3 La of the surface", "atoms_like_it_with_itself": 1, "bond_lengths_ang": {"surface La": [3.06, 3.08, 3.14]}, "hydrogen_bonds": ["accepted from O, 2.51 Å from the H"], "height_over_the_clean_face's_outermost_heavy_atom_ang": 0.3, "doubt": "Its energy was slow to settle, as La₂O₃'s is without a hole too, and so is a little less sure.", "binding_energy_eV": {"r²SCAN": 201.67, "HSE06": 201.63, "PBEsol": 201.72}, "shifts": [{"from": "free SiHCl3's Cl bonded to Si", "eV": {"r²SCAN": -4.93, "HSE06": -4.96, "PBEsol": -4.87}, "initial-state_part_in_r²SCAN_eV": -3.26, "final-state_part_in_r²SCAN_eV": -1.67}], "in_r²SCAN": {"bader_charge_without_and_with_the_hole_e": [-0.78, -0.01], "species'_gain_of_bader_electrons_with_the_hole": 0.18, "correction_for_the_hole's_images_already_included_eV": 3.07}}, {"line": "Cl 2p3/2", "atom": "Cl3", "which_is": "Cl in Cl2HSi, bonded to Si", "atoms_like_it_with_itself": 2, "bond_lengths_ang": {"Si": [2.06]}, "hydrogen_bonds": ["accepted from O, 2.42 Å from the H"], "height_over_the_clean_face's_outermost_heavy_atom_ang": 2.6, "doubt": "Its energy was slow to settle, as La₂O₃'s is without a hole too, and so is a little less sure.", "binding_energy_eV": {"r²SCAN": 204.01, "HSE06": 204.01, "PBEsol": 203.98}, "shifts": [{"from": "free SiHCl3's Cl bonded to Si", "eV": {"r²SCAN": -2.59, "HSE06": -2.58, "PBEsol": -2.61}, "initial-state_part_in_r²SCAN_eV": -1.5, "final-state_part_in_r²SCAN_eV": -1.09}], "in_r²SCAN": {"bader_charge_without_and_with_the_hole_e": [-0.76, 0.01], "species'_gain_of_bader_electrons_with_the_hole": 0.17, "range_of_the_like_atoms'_initial-state_shifts_from_this_one_eV": [0.0, 0.09], "correction_for_the_hole's_images_already_included_eV": 3.45}}, {"line": "O 1s", "atom": "O4", "which_is": "surface O bonded to 2 La, and to Si of the species", "atoms_like_it_with_itself": 1, "bond_lengths_ang": {"La": [2.49, 2.69], "species Si": [1.58]}, "height_over_the_clean_face's_outermost_heavy_atom_ang": 0.1, "doubt": "Its energy was slow to settle, as La₂O₃'s is without a hole too, and so is a little less sure.", "binding_energy_eV": {"r²SCAN": 534.51, "HSE06": 534.46, "PBEsol": 534.57}, "shifts": [{"from": "the substrate's own line", "eV": {"r²SCAN": 2.43, "HSE06": 2.46, "PBEsol": 2.23}, "initial-state_part_in_r²SCAN_eV": 1.37, "final-state_part_in_r²SCAN_eV": 1.06}], "in_r²SCAN": {"bader_charge_without_and_with_the_hole_e": [-1.55, -0.89], "correction_for_the_hole's_images_already_included_eV": 3.18}}, {"line": "O 1s", "atom": "O5", "which_is": "surface O bonded to 2 H and La", "atoms_like_it_with_itself": 1, "bond_lengths_ang": {"H": [0.96, 1.02], "La": [2.69]}, "hydrogen_bonds": ["donated to O, 1.51 Å from the H"], "height_over_the_clean_face's_outermost_heavy_atom_ang": 0.7, "doubt": "Its energy was slow to settle, as La₂O₃'s is without a hole too, and so is a little less sure.", "binding_energy_eV": {"r²SCAN": 536.14, "HSE06": 536.13, "PBEsol": 536.04}, "shifts": [{"from": "the substrate's own line", "eV": {"r²SCAN": 4.06, "HSE06": 4.12, "PBEsol": 3.71}, "initial-state_part_in_r²SCAN_eV": 1.91, "final-state_part_in_r²SCAN_eV": 2.15}], "in_r²SCAN": {"bader_charge_without_and_with_the_hole_e": [-1.33, -0.84], "correction_for_the_hole's_images_already_included_eV": 3.17}}, {"line": "O 1s", "atom": "O6", "which_is": "surface O bonded to H and 2 La", "atoms_like_it_with_itself": 1, "bond_lengths_ang": {"H": [0.97], "La": [2.44, 2.6]}, "hydrogen_bonds": ["accepted from O, 1.51 Å from the H", "donated to Cl, 2.51 Å from the H"], "height_over_the_clean_face's_outermost_heavy_atom_ang": 0.0, "doubt": "Its energy was slow to settle, as La₂O₃'s is without a hole too, and so is a little less sure.", "binding_energy_eV": {"r²SCAN": 534.55, "HSE06": 534.5, "PBEsol": 534.58}, "shifts": [{"from": "the substrate's own line", "eV": {"r²SCAN": 2.47, "HSE06": 2.5, "PBEsol": 2.25}, "initial-state_part_in_r²SCAN_eV": 1.07, "final-state_part_in_r²SCAN_eV": 1.4}], "in_r²SCAN": {"bader_charge_without_and_with_the_hole_e": [-1.35, -0.83], "correction_for_the_hole's_images_already_included_eV": 3.03}}, {"line": "O 1s", "atom": "O7", "which_is": "surface O bonded to H and 3 La", "atoms_like_it_with_itself": 1, "bond_lengths_ang": {"H": [0.96], "La": [2.44, 2.53, 2.96]}, "height_over_the_clean_face's_outermost_heavy_atom_ang": -0.2, "doubt": "Its energy was slow to settle, as La₂O₃'s is without a hole too, and so is a little less sure.", "binding_energy_eV": {"r²SCAN": 534.05, "HSE06": 533.99, "PBEsol": 534.1}, "shifts": [{"from": "the substrate's own line", "eV": {"r²SCAN": 1.97, "HSE06": 1.99, "PBEsol": 1.77}, "initial-state_part_in_r²SCAN_eV": 0.62, "final-state_part_in_r²SCAN_eV": 1.35}], "in_r²SCAN": {"bader_charge_without_and_with_the_hole_e": [-1.35, -0.88], "correction_for_the_hole's_images_already_included_eV": 3.02}}], "agreement_of_the_functionals": {"shifts_whose_sign_they_agree_on": 7, "shifts_whose_sign_they_disagree_on": 0, "their_mean_span": "0.18 eV, or 6% of the shifts' mean size"}, "clean_face's_top_atoms'_binding_energies_in_r²SCAN_eV": ["O bonded to H and 2 La, 0.0 Å deep: 534.17", "O bonded to H and 3 La, 0.3 Å deep: 534.66", "O bonded to 4 La, 2.4 Å deep: 532.16", "O bonded to 6 La, 3.3 Å deep: 531.82", "O bonded to 5 La, 3.2 Å deep: 531.90"], "structure": {"about": "In Å, with z along the outward normal. The atoms with lines are numbered, and the rest of the species and the slab's nearest atoms follow.", "cell_ang": [[11.786, 0.0, 0.0], [-5.893, 10.207, 0.0], [0.0, 0.0, 25.0]], "atoms": ["Si1 0.00 0.00 0.00", "Cl2 3.41 0.49 -1.35", "Cl3 1.33 -1.26 0.95", "O4 0.01 -0.02 -1.58", "O5 -3.01 0.99 -0.94", "O6 6.59 0.02 -1.68", "O7 1.77 3.66 -1.88", "H -1.30 -0.41 0.60", "Cl 0.34 1.90 0.74", "H -2.55 0.47 -0.28", "H 1.94 3.37 -0.98", "H 5.84 -0.10 -1.08", "H -3.93 0.57 -1.07", "H -4.20 2.69 -1.59", "H 1.48 -2.73 -0.97", "La 3.36 4.62 -3.47", "La 7.00 -1.69 -3.37", "H 7.63 -4.12 -1.64", "La -0.29 -1.73 -3.36", "La 1.29 1.61 -3.28", "La 5.43 1.63 -3.36", "H -0.77 2.73 -1.49", "La -2.51 1.40 -3.56", "O -4.22 2.86 -2.54", "O 7.68 -3.89 -2.57", "O -0.88 2.84 -2.44", "H 4.53 3.27 -1.05", "La -0.39 5.11 -3.29", "O 4.96 -0.55 -4.12", "O 1.09 4.00 -4.79", "O 1.72 -0.57 -4.06", "O 3.33 2.25 -4.17", "O 4.91 3.61 -1.87"]}, "run_times": ["the ground state of a slab in VASP, in PBEsol and then r²SCAN and then HSE06, with its answer to a field (113 atoms): 5,014 s on 16 vCPUs (AMD EPYC).", "a core hole of a slab in VASP, in PBEsol and then r²SCAN and then HSE06, 7 runs (113 atoms): 1,783 to 3,105 s each on 16 vCPUs (AMD EPYC, Intel Xeon)."]}